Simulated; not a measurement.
{"material": "amorphous Al₅₆Hf₂₃La₁₆Sr₅ oxide", "family": "amorphous high-κ oxides", "design": {"base": "Al", "second": "La", "second_percent": 16, "third": "Sr", "third_percent": 5, "fourth": "Hf", "fourth_percent": 23, "nitrogen": 0}, "nominal_atomic_percent": {"Al": 21.62, "Hf": 8.88, "La": 6.18, "O": 61.39, "Sr": 1.93}, "method": "The learned potential PET-MAD-S 1.6 cooled 6 melts of about 101 atoms (starting temperature 3800 to 4500 K) at 85 to 99 K/ps, with its pressure corrected to DFT's, to 45% of their starting temperature, and then to 300 K in a few ps. r²SCAN+rVV10 then relaxed each glass's atoms and volume at 0 K. Springs kept the hot anions from pairing. So fast a quench leaves more disorder than a real glass has, and the composition may really crystallise or unmix. VASP then calculated the cells in r²SCAN+rVV10 at one k-point, without spin. A cell counts as relaxed if no force is over 0.15 eV/Å. A learned potential proposes how the ions follow a strain or a field, and directions in which it slides are pinned. That can leave one cell's modulus a fifth too high. The moduli are Voigt's averages, an upper bound. Neighbours are counted within 1.32 times the cation's usual distance to its three nearest anions, and their means are over the cations. The mean bond length averages each kind of bond's median. The formation energy is from the elements' crystals and molecules, whose runs had their own cutoff and k-meshes, with no correction. The electrons' responses are plain r²SCAN's. The spectrum is of independent electrons on a finer mesh, with the empty bands raised by HSE06's shift. Tauc's line is fitted where α is 30,000 to 200,000 per cm, and no gap is given where it ends well below the cells' lowest transitions. The index is at 633 nm, from ε∞ in a finite field, with that spectrum's dispersion.", "check_against_measurements": {"summary": "Against measurements on dense films and bulk glasses of oxides and oxynitrides, this method's mean error, and its root-mean-square error in a change, were: density 1% low and 5% (45 cases); Young's modulus 18% low and 21% (29 cases); index 1% high and 3% (34 cases); dielectric constant κ 3% low and 37% (76 cases); Tauc gap 13% low and 23% (31 cases, and 1 with no value). Over amorphous materials of all sorts, they were 1% high and 2% for 50 bond lengths, and 1% high and 13% for 53 coordination numbers. No formation energy or thermal conductivity was compared.", "properties": {"density": {"bar": "met", "least_change_taken_as_resolved": "12%"}, "Young's modulus": {"bar": "missed, with an error in a change of 21% (23% among films), against a bar of 11% and 64% for predicting no change", "least_change_taken_as_resolved": "26%"}, "refractive index": {"bar": "missed, with an error in a change of 4.1% among films, against a bar of 3.5% and 19% for predicting no change", "least_change_taken_as_resolved": "7%"}, "dielectric constant κ": {"bar": "missed, with an error in a change of 37% (45% among films), against a bar of 15% and 90% for predicting no change", "least_change_taken_as_resolved": "57%"}, "Tauc gap": {"bar": "missed, with an error in a change of 23%, against a bar of 9% and 39% for predicting no change", "least_change_taken_as_resolved": "26%"}, "mean bond length": {"bar": "missed, with an error in a change of 2.7% among films, against a bar of 2% and 22% for predicting no change", "least_change_taken_as_resolved": "4%"}, "mean coordination number": {"bar": "missed, with an error in a change of 13% (15% among films), against a bar of 10% and 69% for predicting no change", "least_change_taken_as_resolved": "17%"}}}, "density_g_per_cm3": {"mean": 5.435, "standard_error": 0.045, "cells": 6}, "youngs_modulus_gpa": {"mean": 116.805, "standard_error": 4.194, "cells": 6}, "refractive_index": {"mean": 1.842, "standard_error": 0.005, "cells": 4}, "static_dielectric_constant": {"mean": 14.458, "standard_error": 0.709, "cells": 4}, "tauc_gap_ev": {"mean": 5.806, "standard_error": 0.073, "cells": 4}, "mean_coordination": {"mean": 5.44, "standard_error": 0.043, "cells": 6}, "mean_bond_length_angstrom": {"mean": 2.079, "standard_error": 0.005, "cells": 6}, "formation_energy_ev_per_atom": {"mean": -3.449, "standard_error": 0.004, "cells": 6}, "reuss_lower_bound_on_youngs_modulus_gpa": 108.926, "neighbours": {"Al": {"O": {"number": 4.458, "median_distance_angstrom": 1.791}}, "Hf": {"O": {"number": 6.167, "median_distance_angstrom": 2.088}}, "La": {"O": {"number": 7.297, "median_distance_angstrom": 2.519}}, "O": {"Al": {"number": 1.57, "median_distance_angstrom": 1.791}, "Hf": {"number": 0.895, "median_distance_angstrom": 2.088}, "La": {"number": 0.726, "median_distance_angstrom": 2.519}, "Sr": {"number": 0.231, "median_distance_angstrom": 2.62}}, "Sr": {"O": {"number": 7.167, "median_distance_angstrom": 2.62}}}, "spectrum": {"note": "Near and below the gap it includes the defect states that so fast a quench leaves.", "photon_energy_ev": [4.8, 5.3, 5.8, 6.3, 6.8, 7.3, 7.8, 8.3, 8.8], "epsilon_2": [0.0, 0.0, 0.034, 0.224, 0.728, 1.607, 2.44, 3.079, 3.465]}, "notes_on_the_results": {"remarks": ["HSE06's highest filled and lowest empty levels at Γ, which may be a defect's, lie 5.49, 5.47, 5.30, 5.29 eV apart in the cells. It puts the six levels on each side of the gap 1.23 eV further apart, on average, than r²SCAN does.", "Tauc's line is fitted to the cells' mean r²SCAN spectrum of independent electrons, raised by that much, where α is 30,000 to 200,000 cm⁻¹. α first reaches 10,000 cm⁻¹ at 6.00 eV and 100,000 cm⁻¹ at 6.80 eV.", "The cells' own indices are 1.854, 1.840, 1.829, 1.845, and those cells' mean density is 5.427 g/cm³."]}, "run_times": ["melt and quench on the learned potential PET-MAD-S 1.6 (with VASP's single points, to correct its pressure), 6 runs (101 atoms): 3,720 to 7,248 s each on 4 vCPUs (AMD EPYC, Intel Xeon).", "r²SCAN+rVV10 relaxation in VASP, 6 runs (101 atoms): 330 to 2,054 s each on 16 vCPUs (AMD EPYC).", "r²SCAN response to a field in VASP, 4 runs (101 atoms): 1,421 to 3,615 s each on 16 vCPUs (AMD EPYC).", "r²SCAN+rVV10 force constants in VASP, 4 runs (101 atoms): 1,158 to 1,304 s each on 16 vCPUs (AMD EPYC).", "r²SCAN+rVV10 elastic constants in VASP, 6 runs (101 atoms): 922 to 1,408 s each on 16 vCPUs (AMD EPYC, Intel Xeon).", "HSE06 levels in VASP, 4 runs (101 atoms): 208 to 315 s each on 16 vCPUs (AMD EPYC).", "r²SCAN optical spectrum in VASP, 4 runs (101 atoms): 834 to 1,377 s each on 16 vCPUs (AMD EPYC)."]}